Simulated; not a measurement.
{"formula": "BSeF", "space_group": "P3m1", "property": "effective masses", "method": {"name": "r²SCAN+rVV10 without spin–orbit coupling or phonons, as the bare bands' conductivity masses, averaged over each edge's carriers at 300 K", "program": "The DFT code and BoltzTraP2 26.3.1", "known_error": "In our tests against HSE06 with spin–orbit coupling, r²SCAN's mean masses were 8% off for the electrons of 12 semiconductors and 13% off for the holes of nine, which were mostly too light."}, "notes": ["A carrier's mass is the harmonic mean over directions.", "The distance to the next band is the least at one k-point, among the states within 0.1 eV of the edge.", "Spin–orbit coupling splits a degenerate valence top, and can make the holes' density-of-states mass lighter.", "The remaining notes are on the crystal's structure and ground state.", "The gap in r²SCAN+rVV10 is typically 20 to 30% too narrow, by our tests."], "structure": {"cell": {"a": 3.276, "c": 5.102}, "sites": [["B", "1a", 0, 0, 0], ["Se", "1b", "1/3", "2/3", 0.1802], ["F", "1a", 0, 0, 0.7373]], "relaxed_in": "r²SCAN+rVV10", "starting_structure": "a calculated one from the Alexandria database"}, "values": {"electron_mass_mₑ": 0.38, "electron_masses_by_direction_mₑ": {"in the ab plane": 0.26, "along c": 22}, "electron_density_of_states_mass_mₑ": 4.2, "effective_density_of_conduction_states_at_300_K_per_cm3": 2.1e+20, "conduction_bottom_at": "L", "distance_to_the_next_conduction_band_eV": 1.54, "hole_mass_mₑ": 0.55, "hole_masses_by_direction_mₑ": {"in the ab plane": 0.37, "along c": 26}, "hole_density_of_states_mass_mₑ": 2.0, "effective_density_of_valence_states_at_300_K_per_cm3": 7.3e+19, "valence_top_at": "Γ", "distance_to_the_next_valence_band_eV": 0.0}, "ground_state": {"method": "r²SCAN+rVV10", "program": "dft", "energy_above_hull_meV_per_atom": 29, "magnetic_order": "none"}, "notes_on_the_results": {"notes": ["Two bands meet at the valence top, to within 5 meV."]}, "run_times": {"this_property": ["r²SCAN+rVV10 single point with band energies, 6 runs (3 atoms, 240 k-points): from 5 s (bands at 1 k-point) to 10 s (bands at 320 k-points) on 4 vCPUs (AMD EPYC), summing to 47 s.", "BoltzTraP2, band interpolation and Boltzmann transport (3 atoms, 3 bands, 639 irreducible k-points): 27 s on 4 vCPUs (AMD EPYC).", "Together these used 4.9 vCPU-minutes."]}}